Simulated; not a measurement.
{"formula": "CsYCdSe3", "space_group": "Cmcm", "property": "an insulator's gap by GW with its levels iterated, and r²SCAN's screening held", "method": {"name": "evGW₀, starting from the crystal as relaxed in r²SCAN+rVV10", "program": "VASP 6.6.1; our DFT code", "as_run": ["evGW₀, by VASP on top of our DFT code's G₀W₀, on the structure that r²SCAN+rVV10 relaxed in our DFT code, without spin–orbit coupling or phonons. The levels in G are iterated, while the orbitals and the screening stay r²SCAN's."], "by_quantity": ["band gap, least direct gap: evGW₀"], "in_general": "The quasiparticle levels are put back into the Green's function until they reproduce themselves, while the orbitals and the screening stay r²SCAN's. That suits s and p semiconductors, and fails where r²SCAN's bands are poor. Spin–orbit coupling and phonons are left out. On nine simple solids it missed measured gaps, with phonons' effect removed, by 0.1 eV on average and 0.4 at worst. Our DFT code calculates the first step and VASP the further cycles. Our own scripts extrapolate the first step in plane waves and k-points, add the cycles' change, and interpolate onto denser bands."}, "notes": ["evGW₀, by VASP on top of our DFT code's G₀W₀, on the structure that r²SCAN+rVV10 relaxed in our DFT code, without spin–orbit coupling or phonons. The levels in G are iterated, while the orbitals and the screening stay r²SCAN's."], "structure": {"cell": {"a": 4.247, "b": 15.82, "c": 11.094}, "sites": [["Cs", "4c", 0, 0.2571, 0.25], ["Y", "4a", 0, 0, 0], ["Cd", "4c", 0, 0.5431, 0.25], ["Se", "4c", 0, 0.9407, 0.25], ["Se", "8f", 0, 0.379, 0.5444]], "relaxed_in": "r²SCAN+rVV10", "starting_structure": "a measured one from the Crystallography Open Database"}, "values": {"band_gap_by_evGW₀_in_eV": 3.9, "least_direct_gap_by_evGW₀_in_eV": 3.9}, "notes_on_the_results": {"notes": ["Band gap by evGW₀: 3.90 eV, direct, at Γ. In r²SCAN+rVV10 the conduction-band bottom lies elsewhere, at the zone-boundary point k = (0, 1, 0). Here k is in the reciprocal axes of the conventional cell.", "Between the two edge states r²SCAN gives a gap of 2.72 eV, one step of GW from it gives 3.74 and evGW₀ gives 3.90.", "One step keeps only the share Z of the correction, 0.78 at the top and 0.81 at the bottom, and iterating the levels restores part of the rest.", "Convergence: the first step is our DFT code's, extrapolated in its k-mesh and basis, with a remainder that is fitted to higher cutoffs in small cells. What the cycles add to it is VASP's, on 6 k-points with the screening cut off at 100 eV. The numerical error is about ±0.08 eV, its largest part from the first step's extrapolations."], "on_the_method": {"caveats": ["The numerical error is about ±0.08 eV, its largest part from the first step's extrapolations."], "uncertainty_of_the_calculation": {"band gap": "0.08 eV"}}}, "run_times": {"this_calculation": ["Our DFT code, G₀W₀@r²SCAN quasiparticle energies with their ground state, 3 runs (12 atoms): from 46 s (4 k-points, 934 bands, 100 eV screening cutoff) to 98 s (4 k-points, 998 bands, 105 eV screening cutoff) on 4 vCPUs (AMD EPYC), summing to 4.0 min.", "Our DFT code, G₀W₀@r²SCAN quasiparticle energies with their ground state, 2 runs (12 atoms): 42 s (4 k-points, 1,882 bands, 165 eV screening cutoff) and 50 s (20 k-points, 934 bands, 100 eV screening cutoff) on 16 vCPUs (AMD EPYC).", "Our DFT code, G₀W₀@r²SCAN quasiparticle energies with their ground state (12 atoms, 4 k-points, 3,636 bands, 260 eV screening cutoff): 2.4 min on 60 vCPUs (AMD EPYC).", "Our DFT code, r²SCAN+rVV10 single point with band energies, 2 runs (12 atoms, 24 k-points): 9 s (bands at 2 k-points) and 13 s (bands at 8 k-points) on 4 vCPUs (AMD EPYC)."]}}